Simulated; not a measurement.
{"title": "A matched pair for the selective deposition of Ru: RuO₄, with AcOH as the inhibitor, on Cu(111) and on SiOCH", "precursor": "RuO₄ [ruthenium tetroxide]", "inhibitor": "AcOH [acetic acid]", "co-reactant": "H₂ [hydrogen]", "series": ["Selective deposition: each precursor, after AcOH [acetic acid], on two surfaces. The first is bare Cu(111), and the second is methylated amorphous SiO₂ (a model of SiOCH), with 2.8 Si–CH₃ and 1.4 OH per nm²", "Selective deposition: RuO₄ [ruthenium tetroxide], after each inhibitor, on two surfaces. The first is bare Cu(111), and the second is methylated amorphous SiO₂ (a model of SiOCH), with 2.8 Si–CH₃ and 1.4 OH per nm²"], "method": "Plane-wave PAW DFT, on periodic slabs. Learned potentials quenched any glass and proposed the poses and paths, and r²SCAN+rVV10 refined the lowest, so it gives the structures, bond lengths and charges. The other functionals' energies are single points on those structures, with hybrids only where the slab has a gap. A lower pose or path may exist, and only a few sorts of first reaction were searched. On a layer those were up to three sorts at what is left of the surface, and one attack on the inhibitor.", "known_errors": "Such calculations failed our test of whether they predict a measured selectivity. A kinetic rule, which we fixed beforehand, turned their energies into a call of growth on one surface, on the other, or with no selectivity. It was right for 22 of 50 published cases (44%), where always saying “no selectivity” is right for 25. Of the 25 selective cases it got 6 and had 3 backwards, and it called 9 of the other 25 selective. Where all the functionals agreed it was right for 19 of 38. On 24 further cases it got 11, as does that same guess. This tests the slabs, the energies and that rule together, and says nothing of any one energy's accuracy. The simpler comparisons of rates that are given here weren't tested themselves, and neither they nor the methods' agreement should be read as a forecast of whether or where a film grows. Each surface is one small, ideal patch, which is taken to stay as it is. A rate is that of the most reactive site that was found, however scarce, so a face with few such sites can seem as reactive as one with many. Steps, grain boundaries, dirt, later reactions, the precursor's decomposition in the gas and the growth of nuclei are left out, so a ratio of first steps' rates isn't a film's selectivity. This method's transition states missed our check against measurements: r²SCAN+rVV10 put 18 of 19, mostly of small molecules on silicon and metals, lower against the gas than experiments do, and was off by 0.38 eV on average (76% of their mean size, or 3.7 decades in a rate at 250 °C), and rev-vdW-DF2 by 0.30 eV (59%). A second check judged r²SCAN+rVV10's mean errors by pass marks that we fixed beforehand. Its measurements are mostly of small molecules, and its desorptions mostly of weakly bound ones, near 200 K. The 55 free-energy barriers to desorption from metals were 22% off, mostly too high, which passes, but is no better than guessing one value for all (rev-vdW-DF2 was 30% off, mostly too low, and misses). Without Au and Ag r²SCAN+rVV10's error is 32%, which would miss. The 31 on bare oxides and graphite were 18% off, which passes (rev-vdW-DF2 was 29% off, and misses). The 20 prefactors of desorption were 1.5 decades off, mostly too high, which only just passes, but is no better than guessing one value for all. The 16 free-energy barriers to a first reaction on metals were 26% off, mostly too low, which misses (rev-vdW-DF2 was 26% off, mostly too low, and misses). The 14 free-energy barriers to a layer's decomposition on metals were 51% off, mostly too high, which misses, and is no better than guessing one value for all (rev-vdW-DF2 was 50% off, and misses). The worst was four times too high, in a perfect layer that left its fragments no free site, and 3 more layers gave no value. The 10 chances that a precursor reacts at a collision were 4.2 decades off, too high in 8, which misses, and is no better than guessing one value for all (rev-vdW-DF2 was 4.0 decades off, too high in 8, and misses). About half of those references are our estimates from the dose that saturates a face, whereas the calculation is for its best site. The 12 chances that H₂ or CH₄ reacts at a collision with a metal were 1.6 decades off, too high in 12, which passes (rev-vdW-DF2 was 1.0 decades off, too high in 10, and passes). The 43 full layers' densities were 27% off, which misses. On metals the outcome was right for 42 of 43 molecules that react on heating, and 18 of 27 that leave whole, which misses. Another 5 of its slowest cases hadn't ended. No rate was checked for a precursor of Mo, Ru or Hf, on a native oxide, or for any precursor on a layer. The SiOCH slab may not be in its lowest form. ", "definitions": "Energies are electronic ones, in eV, with no zero-point term. A binding energy, a top and a reaction energy count from the surface and the molecule apart, and are negative where they lie lower. A reaction's top is its highest saddle, or what stands in for one, and its products may lie higher still. Its barrier is that top above the whole molecule's bound state, as it's given. No barrier was searched between that state and the gas or a path's start, so the desorption barrier is taken as the binding's size. A reaction's values are those of the site where its path was followed, and its product may lie lower at another. A table of the fastest reaction's rates takes each method's own fastest at each temperature. But on a layer each reaction's way in from the gas was followed too, and gives the top where it's the harder step. A layer's loss counts from the intact layer, with any co-reactant apart. It's that of one of the better-held molecules, so a weaker one may go sooner, and the last ones later. A method that has no value for it is given r²SCAN+rVV10's in the fates. Those and the uptakes are a freshly dosed layer's, before any co-reactant. A star marks what is bound to the surface, and ·H a molecule or ligand that has taken up a hydrogen.", "rates": {"about": "Rates are by transition-state theory, from each named method's energies on r²SCAN+rVV10's structures, with a value for each temperature. The spread is the range of the methods' logarithms. rev-vdW-DF2 and optB88-vdW are close kin, so their agreement shows little. Gases are ideal, with their translation, rigid rotation, symmetry number and spin. Calculated vibrations are r²SCAN+rVV10's harmonic ones, of the whole molecule and of the surface's light atoms that it engages. A small imaginary one counts as real, and any under 50 cm⁻¹ is raised to that. Vibrations from the clean face are r²SCAN+rVV10's harmonic ones for the same sort of state without the inhibitor, so they leave out any entropy that crowding takes. Estimated vibrations come from a rule of ours, which turns a gas's rigid motions into soft vibrations and is fitted to calculated ones, so their prefactors are only typical ones. On 919 calculated states, most of them outside that fit, it misses the free energy's thermal part by 12% on average (about 13-fold in a rate at 280 °C), and by far more with bulky ligands, so it's shifted to match a like calculated state where there is one. Every site is taken to cover 0.2 nm², to match the calculated one, to ignore its neighbours and to trap each molecule that strikes it while it's empty. Desorption follows from that by detailed balance. “At once” marks a constant over kT/h, about 10¹³ s⁻¹, where this theory fails and no spread is given. A reaction's rate is how fast an unreacted site is converted for good, if that were its only reaction. A product can fall back until its by-product leaves, or until a further step uses it up, which is assumed to take a second. Only the time that a site spends unreacted is counted, so a rate can exceed that step's. A layer's group that leaves as a molecule counts as lost only once it's in the gas. An H atom that splits off an arriving molecule on a metal is assumed not to return. The rate includes the wait for a molecule, so it can't exceed the collisions, and methods that all reach that limit may still differ on the barrier. Tunnelling, other conformers and a weakly bound molecule's free gliding are left out, so the spread isn't the whole error. These are single steps on an ideal face, and not rates of growth.", "celsius": [150, 250, 350], "pressures_Pa": {"precursor": 10, "inhibitor": 100, "co-reactant": 100}}, "surfaces": {"Cu(111)": {"is": "bare Cu(111)", "work_function_eV": {"r²SCAN+rVV10": 4.93}}, "SiOCH": {"is": "methylated amorphous SiO₂ (a model of SiOCH), with 2.8 Si–CH₃ and 1.4 OH per nm²", "note": "This is one patch of 1.5 nm² of one glass, whose sites differ from each other and from other patches'. It has strained small rings, and hollows about 5 Å deep. Its methyls are all on top, where a real low-k film also has them inside, and often pores.", "slab's_band_edges_from_the_vacuum_eV": {"r²SCAN+rVV10": {"highest_filled": -7.73, "lowest_empty": -1.43}, "HSE06-D3(BJ)": {"highest_filled": -8.57, "lowest_empty": -1.24}}}}, "precursor_on_the_clean_surfaces": {"Cu(111)": {"cell": "0.88 nm², 64 atoms before the gas, 4×4 k-points and 540 eV", "whole_molecule": {"held_by": "9 bonds between its O and the face's Cu and 1 bond between its Ru and the face's Cu", "shortest_distances_Å": {"its O to the face's Cu": 1.97, "its Ru to the face's Cu": 2.66}, "its_most_stretched_bond": "Ru–O, by 14%", "bader_charge_of_the_bound_molecule_e": -1.94, "binding_energy_eV": {"r²SCAN+rVV10": -3.62, "rev-vdW-DF2": -2.58, "optB88-vdW": -2.7, "spread": "1.04 eV (29%)"}, "vibrations": "calculated", "desorption": {"log10_prefactor_per_second_at_250_C": 16.9, "log10_rate_constant_per_second": {"r²SCAN+rVV10": [-25.5, -17.4, -11.9], "rev-vdW-DF2": [-13.1, -7.3, -3.5], "optB88-vdW": [-14.5, -8.4, -4.4], "spread": [12.4, 10.1, 8.4]}}}, "fastest_reaction_by_r²SCAN+rVV10_at_250_C": {"equation": "RuO₄ → RuO₃* + O*", "doubts": ["Some of these results are doubtful; see the notes after them."], "sort": "scission of its Ru–O bond", "lengths_at_its_top_Å": {"Ru–O, parting": 2.71}, "bader_charge_of_the_gas's_atoms_at_its_end_e": -2.28, "reaction_energy_eV": {"r²SCAN+rVV10": -3.31, "rev-vdW-DF2": -2.19, "optB88-vdW": -2.28, "spread": "1.12 eV (34%)"}, "vibrations": "calculated", "log10_prefactor_per_second_at_250_C": 13.0, "notes_on_the_results": {"doubts": ["By r²SCAN+rVV10 at 250 °C its product mostly falls back, so its rate rests on the assumed further step, and would be higher if that is quicker, as when its parts move apart on the metal or one of them desorbs.", "One of its bonds parts where no saddle was located, so its saddle is that of another stage.", "Its reaction energy is that of a lower form of the product, to which no way was calculated."]}}}, "SiOCH": {"cell": "1.45 nm², 109 atoms before the gas, 1×1 k-points and 540 eV", "doubts": ["Some of these results are doubtful; see the notes after them."], "whole_molecule": {"held_by": "1 hydrogen bond between its O and the face's H", "shortest_distances_Å": {"its O to the face's H": 2.04}, "bader_charge_of_the_bound_molecule_e": -0.03, "binding_energy_eV": {"r²SCAN+rVV10": -0.6, "rev-vdW-DF2": -0.48, "optB88-vdW": -0.69, "HSE06-D3(BJ)": -0.7, "ωB97M-V": -0.58, "spread": "0.22 eV (37%)"}, "vibrations": "calculated", "desorption": {"log10_prefactor_per_second_at_250_C": 15.4, "log10_rate_constant_per_second": {"r²SCAN+rVV10": [9.5, 10.7, 11.4], "rev-vdW-DF2": [11.0, 11.9, 12.5], "optB88-vdW": [8.5, 9.8, 10.7], "HSE06-D3(BJ)": [8.4, 9.8, 10.6], "ωB97M-V": [9.8, 10.9, 11.6], "spread": [2.6, 2.1, 1.9]}}}, "fastest_reaction_by_r²SCAN+rVV10_at_250_C": {"equation": "C–H* + RuO₄ → C–(RuO₄·H)*", "doubts": ["Some of these results are doubtful; see the notes after them."], "sort": "addition of the face's C–H to two of its oxo ligands", "lengths_at_its_top_Å": {"C–H, parting": 1.49, "H–O, forming": 1.12, "O–C, forming": 2.27}, "bader_charge_of_the_gas's_atoms_at_its_end_e": -1.21, "reaction_energy_eV": {"r²SCAN+rVV10": -1.36, "rev-vdW-DF2": -1.07, "optB88-vdW": -1.23, "HSE06-D3(BJ)": -2.16, "ωB97M-V": -2.54, "spread": "1.47 eV (108%)"}, "vibrations": "calculated", "log10_prefactor_per_second_at_250_C": 11.5, "notes_on_the_results": {"doubts": ["Its reaction energy is that of a lower form of the product, to which no way was calculated."]}}, "other_reactions": [{"equation": "O–H* + RuO₄ → O–RuO₃(OH)*", "r²SCAN+rVV10": {"reaction_energy_eV": 0.54}, "notes_on_the_results": {"doubts": ["At 250 °C its product mostly falls back."]}}], "notes_on_the_results": {"doubts": ["The search for poses also met a reacted state at about -1.7 eV in r²SCAN+rVV10, below the bound molecule and every product on the surface that is given. No path to it is given, so the molecule may be held more firmly than these values and rates suggest."]}}}, "inhibitor_on_the_clean_surfaces": {"Cu(111)": {"cell": "0.88 nm², 64 atoms before the gas, 4×4 k-points and 540 eV", "whole_molecule": {"held_by": "1 bond between its O and the face's Cu", "shortest_distances_Å": {"its O to the face's Cu": 2.08}, "bader_charge_of_the_bound_molecule_e": -0.03, "binding_energy_eV": {"r²SCAN+rVV10": -0.67, "rev-vdW-DF2": -0.47, "optB88-vdW": -0.52, "spread": "0.20 eV (30%)"}, "vibrations": "calculated", "desorption": {"log10_prefactor_per_second_at_250_C": 16.1, "log10_rate_constant_per_second": {"r²SCAN+rVV10": [9.0, 10.4, 11.3], "rev-vdW-DF2": [11.4, 12.3, 12.9], "optB88-vdW": [10.8, 11.8, 12.5], "spread": [2.4, 1.9, 1.6]}}}, "fastest_reaction_by_r²SCAN+rVV10_at_250_C": {"equation": "AcOH → OAc* + H*, by O–H scission", "doubts": ["Some of these results are doubtful; see the notes after them."], "sort": "scission of its O–H bond", "lengths_at_its_top_Å": {"O–H, parting": 1.51}, "bader_charge_of_the_gas's_atoms_at_its_end_e": -0.95, "vibrations": "calculated", "log10_prefactor_per_second_at_250_C": 13.1, "notes_on_the_results": {"doubts": ["By r²SCAN+rVV10 at 250 °C its H could return within a second, so its rate holds only if that H is carried off."]}}, "other_reactions": [{"equation": "AcOH → C₂H₃O₂* + H*, by C–H scission"}]}, "SiOCH": {"cell": "1.45 nm², 109 atoms before the gas, 1×1 k-points and 540 eV", "doubts": ["Some of these results are doubtful; see the notes after them."], "whole_molecule": {"held_by": "1 hydrogen bond between its O and the face's H and 1 hydrogen bond between its H and the face's O", "shortest_distances_Å": {"its O to the face's H": 1.76, "its H to the face's O": 1.98}, "bader_charge_of_the_bound_molecule_e": 0.01, "binding_energy_eV": {"r²SCAN+rVV10": -0.85, "rev-vdW-DF2": -0.79, "optB88-vdW": -0.95, "HSE06-D3(BJ)": -0.86, "ωB97M-V": -0.85, "spread": "0.16 eV (19%)"}, "vibrations": "calculated", "desorption": {"log10_prefactor_per_second_at_250_C": 17.1, "log10_rate_constant_per_second": {"r²SCAN+rVV10": [8.2, 9.9, 11.1], "rev-vdW-DF2": [8.9, 10.5, 11.5], "optB88-vdW": [7.0, 8.9, 10.2], "HSE06-D3(BJ)": [8.1, 9.9, 11.0], "ωB97M-V": [8.2, 9.9, 11.1], "spread": [1.9, 1.6, 1.3]}}}, "fastest_reaction_by_r²SCAN+rVV10_at_250_C": {"equation": "OH* + AcOH → OAc* + H₂O", "sort": "condensation of its O–H with the face's O–H group", "lengths_at_its_top_Å": {"O–H, parting": 1.18, "Si–O, parting": 1.8, "H–O, forming": 1.21, "Si–O, forming": 1.83}, "reaction_energy_with_the_by_product_in_the_gas_eV": {"r²SCAN+rVV10": 0.08, "rev-vdW-DF2": 0.09, "optB88-vdW": 0.02, "HSE06-D3(BJ)": 0.06, "ωB97M-V": 0.04, "spread": "0.07 eV"}, "desorption_barrier_of_the_by_product_eV": {"r²SCAN+rVV10": 0.4, "rev-vdW-DF2": 0.36, "optB88-vdW": 0.4, "HSE06-D3(BJ)": 0.39, "ωB97M-V": 0.37, "spread": "0.04 eV (10%)"}, "vibrations": "calculated", "log10_prefactor_per_second_at_250_C": 11.6}, "other_reactions": [{"equation": "AcOH → OAc* + H*, by O–H scission, opening one of the face's Si–O bonds", "notes_on_the_results": {"doubts": ["At 250 °C its product mostly falls back."]}}], "notes_on_the_results": {"doubts": ["The search for poses also met a reacted state (AcOH → C₂H₄O₂(CH₃)*, with what it took from the face in brackets) at about -1.0 eV in r²SCAN+rVV10, below the bound molecule and every product on the surface that is given. No path to it is given, so the molecule may be held more firmly than these values and rates suggest."]}}}, "inhibitor_layers": {"Cu(111)": {"form": "a layer of C₂H₃O₂ from AcOH, held by O–Cu bonds (AcOH → C₂H₃O₂* + ½ H₂)", "molecules_in_the_cell": 10, "molecules_per_nm2": 6.7, "height_Å": 4.5, "bonds_to_the_face": {"O–Cu": {"for_each_molecule": 2.2, "mean_Å": 2.01}}, "share_of_the_face_hidden_from_above": 0.97, "widest_opening_from_above_Å": 0.6, "widest_opening_with_one_missing_Å": 2.1, "energy_of_adding_the_first_eV": {"r²SCAN+rVV10": -0.81, "rev-vdW-DF2": -0.52, "optB88-vdW": -0.62, "spread": "0.29 eV (36%)"}, "loss_by_heat": {"equation": "C₂H₃O₂* → C₂H₃O* + O*", "doubts": ["An acid's layer on a metal may also decompose by C–H scission, which wasn't searched, and so may go far sooner than this.", "Some of these results are doubtful; see the notes after them."], "reaction_energy_eV": {"r²SCAN+rVV10": 2.23, "rev-vdW-DF2": 2.28, "optB88-vdW": 2.32, "spread": "0.09 eV (4%)"}, "vibrations": "calculated and estimated", "log10_rate_of_crossing_its_top_per_molecule_per_second": {"r²SCAN+rVV10": [-14.0, -8.8, -5.3], "rev-vdW-DF2": [-14.0, -8.8, -5.3], "optB88-vdW": [-14.5, -9.2, -5.6], "spread": [0.5, 0.4, 0.3]}, "notes_on_the_results": {"doubts": ["By r²SCAN+rVV10 at 250 °C its product mostly falls back, so its rate of crossing is an upper limit on its decomposing by this path.", "In C₂H₃O₂* → C₂H₃O* + O* nothing was followed to the gas. Its products lie where the path ended, which may be far above their lowest places. So the molecule may decompose nearly as fast as it crosses that top.", "At the top of C₂H₃O₂* → CH₃* + CO₂ one of the face's Cu atoms is pulled 3.0 Å out of it. The top's energy includes that, so it isn't the reaction's on a flat face."]}}, "loss_by_H₂": {"equation": "C₂H₃O₂* + H₂ → AcOH + H*", "doubts": ["Some of these results are doubtful; see the notes after them."], "reaction_energy_with_the_by_product_in_the_gas_eV": {"r²SCAN+rVV10": 0.86, "rev-vdW-DF2": 0.68, "optB88-vdW": 0.94, "spread": "0.26 eV (30%)"}, "the_same_with_the_product_settled_to_a_lower_form_which_the_rates_do_not_use_eV": {"r²SCAN+rVV10": 0.64, "rev-vdW-DF2": 0.46, "optB88-vdW": 0.72, "spread": "0.26 eV (41%)"}, "vibrations": "calculated", "log10_rate_per_molecule_per_second": {"r²SCAN+rVV10": [-5.0, -3.4, -2.3], "rev-vdW-DF2": [-5.5, -3.8, -2.6], "optB88-vdW": [-6.1, -4.2, -3.0], "spread": [1.1, 0.8, 0.7]}, "notes_on_the_results": {"doubts": ["A stretch of its way has no located saddle, and a higher one may lie there."]}}}, "SiOCH": {"form": "a layer of C₂H₃O₂ from AcOH, held by O–Si bonds, in place of some of the face's OH (AcOH + OH* → C₂H₃O₂* + H₂O)", "doubts": ["Some of these results are doubtful; see the notes after them."], "molecules_in_the_cell": 1, "molecules_per_nm2": 0.7, "height_Å": 2.2, "bonds_to_the_face": {"O–Si": {"for_each_molecule": 1.0, "mean_Å": 1.66}}, "share_of_the_face_hidden_from_above": 0.12, "widest_opening_from_above_Å": 12.2, "face's_protons_left_in_the_cell": {"O–H": 1}, "energy_of_adding_the_first_eV": {"r²SCAN+rVV10": 0.01, "rev-vdW-DF2": 0.06, "optB88-vdW": -0.03, "HSE06-D3(BJ)": 0.01, "ωB97M-V": -0.04, "spread": "0.10 eV"}, "loss_by_H₂": {"equation": "C₂H₃O₂* + H₂ → AcOH + H*", "reaction_energy_with_the_by_product_in_the_gas_eV": {"r²SCAN+rVV10": 1.08, "rev-vdW-DF2": 0.92, "optB88-vdW": 1.07, "HSE06-D3(BJ)": 0.93, "ωB97M-V": 1.06, "spread": "0.16 eV (15%)"}, "vibrations": "calculated", "log10_rate_per_molecule_per_second": {"r²SCAN+rVV10": [-14.5, -11.2, -8.9], "rev-vdW-DF2": [-13.9, -10.6, -8.4], "optB88-vdW": [-14.7, -11.3, -8.9], "HSE06-D3(BJ)": [-14.0, -10.7, -8.5], "ωB97M-V": [-16.7, -12.9, -10.3], "spread": [2.8, 2.3, 1.9]}}, "notes_on_the_results": {"doubts": ["The layer that we call full hides 12% of the face, not counting the face's own groups, and has an opening 12.2 Å wide. Molecules in another form might fill that."]}}}, "precursor_on_a_full_layer": {"Cu(111)": {"cell": "1.48 nm², with 178 atoms in the slab and its layer, 2×2 k-points and a cutoff of 540 eV", "doubts": ["Some of these results are doubtful; see the notes after them."], "not_searched": ["The products of scission of its Ru–O bond didn't keep their bonds as DFT relaxed them."], "whole_molecule": {"held_by": "the charge that it has traded with the surface, with no bond or hydrogen bond, going by distances", "shortest_distances_Å": {"its O to an inhibitor's H": 2.31}, "height_of_its_Ru_above_the_undisturbed_layer's_highest_heavy_atom_Å": 2.9, "bader_charge_of_the_bound_molecule_e": -0.5, "binding_energy_eV": {"r²SCAN+rVV10": -0.9, "rev-vdW-DF2": -0.73, "optB88-vdW": -0.84, "spread": "0.17 eV (19%)"}, "vibrations": "estimated", "desorption": {"log10_prefactor_per_second_at_250_C": 15.4, "log10_rate_constant_per_second": {"r²SCAN+rVV10": [5.9, 7.8, 9.0], "rev-vdW-DF2": [8.1, 9.5, 10.4], "optB88-vdW": [6.7, 8.4, 9.5], "spread": [2.2, 1.7, 1.4]}}}, "notes_on_the_results": {"doubts": ["The bound precursor is partly or wholly an ion, with no bond to the face or the layer. Such ions repel, so this binding holds only for about one to a cell, and doesn't show that they would fill the sites. No hybrid checked that transfer of charge, which semilocal functionals tend to overstate."]}}, "SiOCH": {"cell": "1.45 nm², with 114 atoms in the slab and its layer, 1×1 k-points and a cutoff of 540 eV", "not_searched": ["The clean face's reaction O–H* + RuO₄ → O–RuO₃(OH)* wasn't searched here."], "whole_molecule": {"held_by": "no bond or hydrogen bond, going by distances", "shortest_distances_Å": {"its O to an inhibitor's C": 2.86}, "height_of_its_Ru_above_the_undisturbed_layer's_highest_heavy_atom_Å": -2.3, "bader_charge_of_the_bound_molecule_e": -0.04, "binding_energy_eV": {"r²SCAN+rVV10": -0.61, "rev-vdW-DF2": -0.46, "optB88-vdW": -0.7, "HSE06-D3(BJ)": -0.67, "ωB97M-V": -0.6, "spread": "0.24 eV (39%)"}, "vibrations": "estimated", "desorption": {"log10_prefactor_per_second_at_250_C": 15.4, "log10_rate_constant_per_second": {"r²SCAN+rVV10": [9.5, 10.6, 11.4], "rev-vdW-DF2": [11.3, 12.1, 12.6], "optB88-vdW": [8.4, 9.8, 10.6], "HSE06-D3(BJ)": [8.7, 10.0, 10.9], "ωB97M-V": [9.6, 10.8, 11.5], "spread": [2.9, 2.3, 2.0]}}}, "fastest_reaction_by_r²SCAN+rVV10_at_250_C": {"equation": "C–H* + RuO₄ → C–(RuO₄·H)*", "sort": "addition of the face's C–H to two of its oxo ligands", "lengths_at_its_top_Å": {"C–H, parting": 1.46, "H–O, forming": 1.13, "O–C, forming": 2.29}, "reaction_energy_eV": {"r²SCAN+rVV10": -0.92, "rev-vdW-DF2": -0.65, "optB88-vdW": -0.82, "HSE06-D3(BJ)": -1.75, "ωB97M-V": -2.14, "spread": "1.49 eV (162%)"}, "vibrations": "calculated and from the clean face and estimated", "log10_prefactor_per_second_at_250_C": 11.8}, "other_reactions": [{"equation": "[C₂H₂O₂]H* + RuO₄ → [C₂H₂O₂]ORuO₂(OH)*, where the inhibitor's group is in square brackets", "r²SCAN+rVV10": {"reaction_energy_eV": -0.85}}]}}, "precursor_on_a_layer_with_one_molecule_missing": {"Cu(111)": {"cell": "1.48 nm², with 171 atoms in the slab and its layer, 2×2 k-points and a cutoff of 540 eV", "doubts": ["Some of these results are doubtful; see the notes after them."], "not_searched": ["No further reaction was searched, since in the learned potential the precursor reacts freely with the face itself."], "whole_molecule": {"held_by": "bonding of its O to the face's Cu", "shortest_distances_Å": {"its O to the face's Cu": 1.93}, "height_of_its_Ru_above_the_undisturbed_layer's_highest_heavy_atom_Å": -1.1, "bader_charge_of_the_bound_molecule_e": -1.31, "binding_energy_eV": {"r²SCAN+rVV10": -2.45, "rev-vdW-DF2": -1.55, "optB88-vdW": -1.75, "spread": "0.90 eV (37%)"}, "vibrations": "estimated", "desorption": {"log10_prefactor_per_second_at_250_C": 17.0, "log10_rate_constant_per_second": {"r²SCAN+rVV10": [-12.0, -6.5, -2.7], "rev-vdW-DF2": [-1.3, 2.2, 4.6], "optB88-vdW": [-3.7, 0.3, 2.9], "spread": [10.7, 8.7, 7.3]}}}, "fastest_reaction_by_r²SCAN+rVV10_at_250_C": {"equation": "RuO₄ → RuO₃* + O*", "doubts": ["Some of these results are doubtful; see the notes after them."], "sort": "scission of its Ru–O bond", "lengths_at_its_top_Å": {"Ru–O, parting": 2.78}, "reaction_energy_eV": {"r²SCAN+rVV10": -1.84, "rev-vdW-DF2": -0.46, "optB88-vdW": -0.58, "spread": "1.38 eV (75%)"}, "vibrations": "from the clean face and estimated", "log10_prefactor_per_second_at_250_C": 13.2, "notes_on_the_results": {"doubts": ["By r²SCAN+rVV10 at 250 °C its product mostly falls back, so its rate rests on the assumed further step, and would be higher if that is quicker, as when its parts move apart on the metal or one of them desorbs.", "The search moved inhibitors by up to 3.3 Å across the face, and the energies include that. No barrier to those moves was calculated, so the layer may block more than this shows."]}}, "notes_on_the_results": {"doubts": ["The search moved inhibitors by up to 2.3 Å across the face, and the energies include that. No barrier to those moves was calculated, so the layer may block more than this shows."]}}, "SiOCH": "The cell holds one molecule, so this is the clean surface."}, "comparison": {"about": "These are calculated steps on ideal slabs, and no forecast of whether or where a film grows, even where the methods agree. A rule that we built on such steps called 22 of 50 published cases of selective deposition rightly (44%), where always saying “no selectivity” gets 25. What follows comes from the same states as the rates above. The precursor's uptake is how often an empty site gains it for at least a second. Where the bound molecule stays that long, every collision is assumed to count, less any that a calculated saddle before that state turns back. Otherwise it's the collisions times the chance of its likeliest reaction that leaves its central atom there. It has a range where a product can fall back or carry that atom off, or where the whole molecule, if it ignored its neighbours, would fill most sites but leaves within a second, as the further step that uses that state up takes a second or no time. Where r²SCAN+rVV10 has a by-product leave within that second, its calculated exit is the further step, and gives no range. By our own criterion the inhibitor stays where a lone molecule takes the layer's form within 100 s at 100 Pa, and then can't return to the gas within a second. A form that loses an H to a metal, or an acidic one to a bare metallic nitride's N or a metal's adsorbed O (whose hop to the metal is assumed), stays instead unless it's over 0.2 eV uphill in free energy, with that H adsorbed or gone as H₂ at 0.1 Pa, and always where we lack the H's energy. The layer is then taken to be complete, unless heat removes one of its molecules, or takes one over the top of a scission on a metal (other than a β hydrogen's), within a second, which may only thin it, and the precursor then has no rate. Nor has it where a form that wouldn't last crosses such a top, or loses one of two fragments other than H, sooner than it returns to the gas. Otherwise, where no form stays the surface is taken to be clean, though a few molecules may still break there, and where only another form does, whose layer wasn't calculated, the precursor has no rate. A layer is full by our own cut-off on what a further molecule gains, and a missing molecule's site is as it was before the inhibitor came. Further bonds, cross-links and reactions of a molecule's leftover ligands are left out, and only a few sorts of loss were searched. A form that has given off a by-product is assumed not to return, though on a hydroxylated oxide it might, by taking a neighbouring OH's proton.", "the_inhibitor's_fate": {"Cu(111)": {"note": "These leave out a possible way of decomposing, which wasn't searched.", "r²SCAN+rVV10": ["stays", "stays", "stays"], "rev-vdW-DF2": ["stays", "stays", "stays but may not fill its layer"], "optB88-vdW": ["stays", "stays", "stays"]}, "SiOCH": {"note": "These leave out its decomposition, which has no calculated rate.", "r²SCAN+rVV10": ["stays", "stays", "stays"], "rev-vdW-DF2": ["stays", "stays", "stays"], "optB88-vdW": ["stays", "stays", "stays"], "HSE06-D3(BJ)": ["stays", "stays", "stays"], "ωB97M-V": ["stays", "stays", "stays"]}}, "log10_of_the_precursor's_uptake_on_Cu(111)_over_that_on_SiOCH": {"without the inhibitor": {"r²SCAN+rVV10": [13.2, 11.5, 10.2], "rev-vdW-DF2": [13.8, 11.9, 10.6], "optB88-vdW": [12.0, 10.5, 9.5], "spread": [1.8, 1.4, 1.1]}}, "at_250_C": {"the inhibitor": "By r²SCAN+rVV10, on Cu(111) the inhibitor stays, and on SiOCH it stays. On Cu(111) the layer's form lasts only if the H that it loses is carried off. On Cu(111) the layer may decompose far sooner than calculated, by a scission that wasn't searched. On SiOCH the layer that we call full hides only 12% of the face, not counting any groups of the face's own. On SiOCH no rate is given for the layer's loss by heat.", "without the inhibitor": "By r²SCAN+rVV10, on Cu(111) the precursor binds by 3.6 eV and stays, and is assumed to be taken up at every collision, which is an upper limit, as any barrier on its way in is left out. On SiOCH the precursor is taken up by reacting (C–H* + RuO₄ → C–(RuO₄·H)*), at about 10^-7 s⁻¹. On SiOCH a reaction whose path wasn't found could be faster. Its calculated uptake is at least tenfold faster on Cu(111) by all 3 methods."}}, "run_times": {"about": "Measured hours of all the calculations that this pair draws on, most of which other records share. A card is a GPU.", "programs": ["dft", "dft", "PET-MAD-S 1.6.0", "simple-dftd3 1.7"], "r²SCAN+rVV10": {"core_hours": 1742.71}, "rev-vdW-DF2": {"core_hours": 221.82}, "optB88-vdW": {"core_hours": 200.68}, "HSE06-D3(BJ)": {"core_hours": 0.35, "card_hours": 0.17}, "ωB97M-V": {"core_hours": 1.12, "card_hours": 0.35}, "searches, and other runs": {"core_hours": 539.52, "card_hours": 0.31}}}